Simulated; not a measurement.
{"formula": "SrCuHgF6", "space_group": "C2", "property": "effective masses", "method": {"name": "r²SCAN without spin–orbit coupling or phonons, as the bare bands' conductivity masses, averaged over each edge's carriers at 300 K", "program": "The DFT code and BoltzTraP2 26.3.1"}, "notes": ["A carrier's mass is the harmonic mean over directions.", "The distance to the next band is the least at one k-point, among the states within 0.1 eV of the edge.", "A density-of-states mass is that of one band with both spins which would hold as many carriers.", "The moments are held in their order, which a real crystal may have lost at 300 K. Another order, even of nearly the same energy, can halve or double a heavy mass.", "Values are capped at 50 mₑ. A heavier mass is only rough, and the interpolation's noise can make it far too light.", "Coordinates of k are in the reciprocal axes of the conventional cell.", "The remaining notes are on the crystal's structure and ground state.", "r²SCAN can choose the wrong magnetic order, or give one to a crystal that really has none."], "caution": "Some of these results are doubtful; see the notes after them.", "values": {"electron_mass_mₑ": 36, "electron_masses_by_direction_mₑ": {"at 2° from a": 24, "along b": 41, "at 2° from the normal to the ab plane": "over 50"}, "electron_density_of_states_mass_mₑ": 7.8, "effective_density_of_conduction_states_at_300_K_per_cm3": 5.5e+20, "conduction_bottom_at": "Γ", "distance_to_the_next_conduction_band_of_its_spin_eV": 0.0, "distance_to_the_conduction_bottom_of_the_other_spin_eV": 0.4, "hole_mass_mₑ": "over 50", "hole_masses_by_direction_mₑ": {"at 4° from the normal to the ab plane": 32, "at 4° from a": "over 50", "along b": "over 50"}, "hole_density_of_states_mass_mₑ": 20, "effective_density_of_valence_states_at_300_K_per_cm3": 2.2e+21, "valence_top_at": "zone-boundary point k = (0.5, 0.5, 0)", "distance_to_the_next_valence_band_of_its_spin_eV": 0.01, "distance_to_the_valence_top_of_the_other_spin_eV": 0.76}, "structure": {"cell": {"a": 11.358, "b": 8.7, "c": 5.946, "beta": 115.45}, "sites": [["Sr", "2a", 0, 0, 0], ["Sr", "2b", 0, 0.3594, 0.5], ["Cu", "4c", 0.2426, 0.7629, 0.6843], ["Hg", "4c", 0.2029, 0.6233, 0.1283], ["F", "4c", 0.112, 0.2114, 0.8865], ["F", "4c", 0.1132, 0.7902, 0.2825], ["F", "4c", 0.1335, 0.4244, 0.2815], ["F", "4c", 0.1495, 0.1416, 0.4204], ["F", "4c", 0.1502, 0.5806, 0.7195], ["F", "4c", 0.1626, 0.8906, 0.8383]], "relaxed_in": "r²SCAN", "starting_structure": "a calculated one from the Alexandria database"}, "ground_state": {"method": "r²SCAN", "program": "dft", "energy_above_hull_meV_per_atom": 60, "magnetic_order": "ferromagnetic", "kind_of_order_is_decided_in_this_method": false}, "notes_on_the_results": {"notes": ["Electrons, whose edge lies at Γ: 23.8 mₑ at 2° from a, 40.7 along b and 62 at 2° from the normal to the ab plane, with a harmonic mean of 36.2. Their density-of-states mass, that of one band with both spins which would hold as many carriers as all their valleys do, is 7.83 mₑ. At the edge's own wavevector, the next band of its spin lies 0.09 eV higher. Among the states within 0.1 eV of the edge, that vertical distance falls to zero. The other spin's edge lies about 0.40 eV higher.", "Holes, whose edge lies at the zone-boundary point k = (0.5, 0.5, 0): 31.5 mₑ at 4° from the normal to the ab plane, 120 at 4° from a and 480 along b, with a harmonic mean of 71. Their density-of-states mass, that of one band with both spins which would hold as many carriers as all their valleys do, is 19.9 mₑ. At the edge's own wavevector, the next band of its spin lies 0.05 eV lower. Among the states within 0.1 eV of the edge, that vertical distance falls to about 0.01 eV. The other spin's edge lies about 0.76 eV lower.", "The gap of these bands, 1.53 eV, is well under HSE06's, 4.25, but HSE06 can overstate the gaps of such compounds, so either may be the nearer.", "The remaining notes are on the crystal's structure and ground state.", "The crystal's relaxation began in space group P312 with 9 atoms in the primitive cell, and didn't keep that symmetry.", "The magnetic order is undecided, since the lowest states are too close to rank with confidence.", "The gap depends on the order: in r²SCAN and on the same k-points, another state, with opposed spins and no net moment, has a gap that is 0.05 eV wider.", "Without a U, the gap in r²SCAN of a compound with moments on an open d shell can be several times too narrow."], "on_the_method": {"known_error": "We have no test on magnets or on bands as narrow as its electrons' and holes', whose masses depend strongly on the functional, and whose real carriers often hop as small polarons."}}, "run_times": {"this_property": ["r²SCAN single point with band energies, 5 runs (18 atoms, 168 k-points, spin-polarised): from 41 s (bands at 1 k-point) to 3.3 min (bands at 320 k-points) on 16 vCPUs (Intel Xeon), summing to 9.2 min.", "BoltzTraP2, band interpolation and Boltzmann transport (18 atoms, 6 bands, 78 irreducible k-points): 4 s on 4 vCPUs (AMD EPYC).", "Together these used 2.5 vCPU-hours."]}}